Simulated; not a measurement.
{"formula": "Sr6RhN", "space_group": "C2/m", "property": "electric field gradients and quadrupole couplings", "method": {"name": "r²SCAN+rVV10", "program": "dft", "known_error": "These runs use the DFT code's usual PAW data, as the ground state did."}, "notes": ["The gradients are for atoms at rest. Vzz is the tensor's principal value of largest size. A coupling is the size of eQVzz/h, for the isotope's tabulated quadrupole moment Q (Stone, IAEA, INDC(NDS)-0833, 2021). A site's number counts its element's sites in the structure's order.", "The gradients are those of the magnetic state, whose order, uneven filling of the orbitals or slight distortion can give a site a gradient or an asymmetry that the structure's symmetry forbids. Where it makes a site's atoms differ, the largest is given. An NQR line leaves out the hyperfine field of that order, which would split it.", "The remaining notes are on the crystal's structure and ground state.", "r²SCAN+rVV10 can give a metal moments that are too large, or that the real one lacks, and can choose the wrong order."], "caution": "Some of these results are doubtful; see the notes after them.", "values": {"sites": {"Sr1": {"Vzz_1e21_V_per_m2": -14.3, "asymmetry": 0.05, "isotope": "87Sr", "quadrupole_coupling_size_MHz": 105, "highest_NQR_line_MHz": 17.5}, "Sr2": {"Vzz_1e21_V_per_m2": -6.82, "asymmetry": 0.61, "isotope": "87Sr", "quadrupole_coupling_size_MHz": 50.3, "highest_NQR_line_MHz": 8.13}, "Rh": {"Vzz_1e21_V_per_m2": 4.78, "asymmetry": 0.3}, "N": {"Vzz_1e21_V_per_m2": 0.42, "asymmetry": 0.23, "Vzz_axis": "along b", "isotope": "14N", "quadrupole_coupling_size_MHz": 0.205, "highest_NQR_line_MHz": 0.166}}}, "structure": {"cell": {"a": 7.125, "b": 12.613, "c": 6.983, "beta": 108.01}, "sites": [["Sr", "4i", 0.2582, 0, 0.7209], ["Sr", "8j", 0.2201, 0.3554, 0.7412], ["Rh", "2a", 0, 0, 0], ["N", "2d", 0, 0.5, 0.5]], "relaxed_in": "r²SCAN+rVV10", "starting_structure": "a calculated one from the Alexandria database"}, "ground_state": {"method": "r²SCAN+rVV10", "program": "dft", "energy_above_hull_meV_per_atom": 71, "magnetic_order": "ferromagnetic", "kind_of_order_is_decided_in_this_method": false}, "notes_on_the_results": {"notes": ["At Sr1, Sr2 and Rh, a coarser mesh of k-points may change the gradient by up to a quarter, or by 0.04 × 10²¹ V/m² where it is small.", "The remaining notes are on the crystal's structure and ground state.", "The magnetic order is undecided, since no order with opposed spins was tried."]}, "run_times": {"this_property": ["r²SCAN+rVV10 single point with electric field gradients (8 atoms, 1,536 k-points, spin-polarised): 6.7 min on 16 vCPUs (Intel Xeon).", "r²SCAN+rVV10 single point with electric field gradients on a coarser k-mesh as a check (8 atoms, 600 k-points, spin-polarised): 2.4 min on 16 vCPUs (Intel Xeon).", "Together these used 2.4 vCPU-hours."]}}